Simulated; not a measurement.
{"title": "A matched pair for the selective deposition of Ru: RuO₄, with no inhibitor, on Ru(0001) and on hydroxylated Si₃N₄", "precursor": "RuO₄ [ruthenium tetroxide]", "co-reactant": "H₂ [hydrogen]", "series": ["Selective deposition: each precursor, with no inhibitor, on two surfaces. The first is bare Ru(0001), and the second is β-Si₃N₄(0001) with 6.0 OH and 6.0 NH per nm²", "Selective deposition: RuO₄ [ruthenium tetroxide], with no inhibitor, on two surfaces. The first is bare Ru(0001), and the second is each member in turn"], "method": "Plane-wave PAW DFT, on periodic slabs. Learned potentials quenched any glass and proposed the poses and paths, and r²SCAN+rVV10 refined the lowest, so it gives the structures, bond lengths and charges. The other functionals' energies are single points on those structures, with hybrids only where the slab has a gap. A lower pose or path may exist, and only a few sorts of first reaction were searched.", "known_errors": "Such calculations failed our test of whether they predict a measured selectivity. A kinetic rule, which we fixed beforehand, turned their energies into a call of growth on one surface, on the other, or with no selectivity. It was right for 22 of 50 published cases (44%), where always saying “no selectivity” is right for 25. Of the 25 selective cases it got 6 and had 3 backwards, and it called 9 of the other 25 selective. Where all the functionals agreed it was right for 19 of 38. On 24 further cases it got 11, as does that same guess. This tests the slabs, the energies and that rule together, and says nothing of any one energy's accuracy. The simpler comparisons of rates that are given here weren't tested themselves, and neither they nor the methods' agreement should be read as a forecast of whether or where a film grows. Each surface is one small, ideal patch, which is taken to stay as it is. A rate is that of the most reactive site that was found, however scarce, so a face with few such sites can seem as reactive as one with many. Steps, grain boundaries, dirt, later reactions, the precursor's decomposition in the gas and the growth of nuclei are left out, so a ratio of first steps' rates isn't a film's selectivity. This method's transition states missed our check against measurements: r²SCAN+rVV10 put 18 of 19, mostly of small molecules on silicon and metals, lower against the gas than experiments do, and was off by 0.38 eV on average (76% of their mean size, or 3.7 decades in a rate at 250 °C), and rev-vdW-DF2 by 0.30 eV (59%). A second check judged r²SCAN+rVV10's mean errors by pass marks that we fixed beforehand. Its measurements are mostly of small molecules, and its desorptions mostly of weakly bound ones, near 200 K. The 55 free-energy barriers to desorption from metals were 22% off, mostly too high, which passes, but is no better than guessing one value for all (rev-vdW-DF2 was 30% off, mostly too low, and misses). Without Au and Ag r²SCAN+rVV10's error is 32%, which would miss. The 31 on bare oxides and graphite were 18% off, which passes (rev-vdW-DF2 was 29% off, and misses). The 20 prefactors of desorption were 1.5 decades off, mostly too high, which only just passes, but is no better than guessing one value for all. The 16 free-energy barriers to a first reaction on metals were 26% off, mostly too low, which misses (rev-vdW-DF2 was 26% off, mostly too low, and misses). The 14 free-energy barriers to a layer's decomposition on metals were 51% off, mostly too high, which misses, and is no better than guessing one value for all (rev-vdW-DF2 was 50% off, and misses). The worst was four times too high, in a perfect layer that left its fragments no free site, and 3 more layers gave no value. The 10 chances that a precursor reacts at a collision were 4.2 decades off, too high in 8, which misses, and is no better than guessing one value for all (rev-vdW-DF2 was 4.0 decades off, too high in 8, and misses). About half of those references are our estimates from the dose that saturates a face, whereas the calculation is for its best site. The 12 chances that H₂ or CH₄ reacts at a collision with a metal were 1.6 decades off, too high in 12, which passes (rev-vdW-DF2 was 1.0 decades off, too high in 10, and passes). The 43 full layers' densities were 27% off, which misses. On metals the outcome was right for 42 of 43 molecules that react on heating, and 18 of 27 that leave whole, which misses. Another 5 of its slowest cases hadn't ended. No rate was checked for a precursor of Mo, Ru or Hf, on a native oxide, or for any precursor on a layer. The hydroxylated Si₃N₄ slab isn't in its lowest form. The values here count from the slab as it was prepared, unless they say otherwise.", "definitions": "Energies are electronic ones, in eV, with no zero-point term. A binding energy, a top and a reaction energy count from the surface and the molecule apart, and are negative where they lie lower. A reaction's top is its highest saddle, or what stands in for one, and its products may lie higher still. Its barrier is that top above the whole molecule's bound state, as it's given. No barrier was searched between that state and the gas or a path's start, so the desorption barrier is taken as the binding's size. A reaction's values are those of the site where its path was followed, and its product may lie lower at another. A table of the fastest reaction's rates takes each method's own fastest at each temperature. A star marks what is bound to the surface, and ·H a molecule or ligand that has taken up a hydrogen.", "rates": {"about": "Rates are by transition-state theory, from each named method's energies on r²SCAN+rVV10's structures, with a value for each temperature. The spread is the range of the methods' logarithms. rev-vdW-DF2 and optB88-vdW are close kin, so their agreement shows little. Gases are ideal, with their translation, rigid rotation, symmetry number and spin. Calculated vibrations are r²SCAN+rVV10's harmonic ones, of the whole molecule and of the surface's light atoms that it engages. A small imaginary one counts as real, and any under 50 cm⁻¹ is raised to that. Estimated vibrations come from a rule of ours, which turns a gas's rigid motions into soft vibrations and is fitted to calculated ones, so their prefactors are only typical ones. On 919 calculated states, most of them outside that fit, it misses the free energy's thermal part by 12% on average (about 13-fold in a rate at 280 °C), and by far more with bulky ligands, so it's shifted to match a like calculated state where there is one. Every site is taken to cover 0.2 nm², to match the calculated one, to ignore its neighbours and to trap each molecule that strikes it while it's empty. Desorption follows from that by detailed balance. “At once” marks a constant over kT/h, about 10¹³ s⁻¹, where this theory fails and no spread is given. A reaction's rate is how fast an unreacted site is converted for good, if that were its only reaction. A product can fall back until its by-product leaves, or until a further step uses it up, which is assumed to take a second. Only the time that a site spends unreacted is counted, so a rate can exceed that step's. An H atom that splits off an arriving molecule on a metal is assumed not to return. The rate includes the wait for a molecule, so it can't exceed the collisions, and methods that all reach that limit may still differ on the barrier. Tunnelling, other conformers and a weakly bound molecule's free gliding are left out, so the spread isn't the whole error. These are single steps on an ideal face, and not rates of growth.", "celsius": [150, 250, 350], "pressures_Pa": {"precursor": 10, "co-reactant": 100}}, "surfaces": {"Ru(0001)": {"is": "bare Ru(0001)", "work_function_eV": {"r²SCAN+rVV10": 5.15}}, "hydroxylated Si₃N₄": {"is": "β-Si₃N₄(0001) with 6.0 OH and 6.0 NH per nm²", "note": "The crystal's own narrow channels run straight through the slab, to its held back. Its lowest empty level lies at its back.", "slab's_band_edges_from_the_vacuum_eV": {"r²SCAN+rVV10": {"highest_filled": -6.61, "lowest_empty": -1.92}, "HSE06-D3(BJ)": {"highest_filled": -7.25, "lowest_empty": -2.17}}}}, "precursor_on_the_clean_surfaces": {"Ru(0001)": {"cell": "1.01 nm², 64 atoms before the gas, 3×3 k-points and 540 eV", "doubts": ["Some of these results are doubtful; see the notes after them."], "whole_molecule": {"held_by": "9 bonds between its O and the face's Ru and 1 bond between its Ru and the face's Ru", "shortest_distances_Å": {"its O to the face's Ru": 2.13, "its Ru to the face's Ru": 2.78}, "its_most_stretched_bond": "Ru–O, by 17%", "bader_charge_of_the_bound_molecule_e": -1.9, "binding_energy_eV": {"r²SCAN+rVV10": -4.76, "rev-vdW-DF2": -4.09, "optB88-vdW": -4.15, "spread": "0.67 eV (14%)"}, "vibrations": "calculated", "desorption": {"log10_prefactor_per_second_at_250_C": 16.8, "log10_rate_constant_per_second": {"r²SCAN+rVV10": [-39.2, -28.5, -21.2], "rev-vdW-DF2": [-31.1, -21.9, -15.7], "optB88-vdW": [-31.9, -22.5, -16.2], "spread": [8.1, 6.6, 5.5]}}}, "fastest_reaction_by_r²SCAN+rVV10_at_250_C": {"equation": "RuO₄ → RuO₃* + O*", "doubts": ["Some of these results are doubtful; see the notes after them."], "sort": "scission of its Ru–O bond", "lengths_at_its_top_Å": {"Ru–O, parting": 2.31}, "bader_charge_of_the_gas's_atoms_at_its_end_e": -2.4, "barrier_eV": "Its top lies below the bound state that is given.", "top_eV": {"r²SCAN+rVV10": -5.26, "rev-vdW-DF2": -4.54, "optB88-vdW": -4.56, "spread": "0.72 eV (14%)"}, "reaction_energy_eV": {"r²SCAN+rVV10": -5.64, "rev-vdW-DF2": -4.83, "optB88-vdW": -4.86, "spread": "0.81 eV (14%)"}, "vibrations": "calculated", "notes_on_the_results": {"doubts": ["One of its bonds parts where no saddle was located, so its saddle is that of another stage.", "Its reaction energy is that of a lower form of the product, to which no way was calculated."]}}, "log10_rate_of_the_fastest_reaction_per_site_per_second": {"r²SCAN+rVV10": [4.3, 4.3, 4.2], "rev-vdW-DF2": [4.3, 4.3, 4.2], "optB88-vdW": [4.3, 4.3, 4.2], "spread": [0.0, 0.0, 0.0]}, "notes_on_the_results": {"doubts": ["The search for poses also met a reacted state (RuO₄ → RuO₂* + O* + O*) at about -6.7 eV in r²SCAN+rVV10, below the bound molecule and every product on the surface that is given. No path to it is given, so the molecule may be held more firmly than these values and rates suggest.", "One of its paths starts from a minimum at about -5.3 eV in r²SCAN+rVV10, which lies below the bound molecule but wasn't counted as whole. A molecule that settles there is held more firmly, and may face higher barriers, than is given."]}}, "hydroxylated Si₃N₄": {"cell": "1.50 nm², 150 atoms before the gas, 1×1 k-points and 540 eV", "whole_molecule": {"held_by": "no bond or hydrogen bond, going by distances", "shortest_distances_Å": {"its Ru to the face's O": 3.2}, "bader_charge_of_the_bound_molecule_e": -0.02, "binding_energy_eV": {"r²SCAN+rVV10": -0.49, "rev-vdW-DF2": -0.33, "optB88-vdW": -0.47, "HSE06-D3(BJ)": -0.5, "spread": "0.17 eV (35%)"}, "vibrations": "calculated", "desorption": {"log10_prefactor_per_second_at_250_C": 15.4, "log10_rate_constant_per_second": {"r²SCAN+rVV10": [10.8, 11.7, 12.3], "rev-vdW-DF2": [12.8, "at once", "at once"], "optB88-vdW": [11.1, 11.9, 12.5], "HSE06-D3(BJ)": [10.8, 11.7, 12.2], "spread": [2.0, null, null]}}}, "fastest_reaction_by_r²SCAN+rVV10_at_250_C": {"equation": "O–H* + RuO₄ → O–RuO₃(OH)*", "doubts": ["Some of these results are doubtful; see the notes after them."], "sort": "addition of the face's O–H to its oxo ligand", "lengths_at_its_top_Å": {"O–H, parting": 1.39, "H–O, forming": 1.08, "Ru–O, forming": 2.34}, "bader_charge_of_the_gas's_atoms_at_its_end_e": -0.26, "barrier_eV": {"r²SCAN+rVV10": 1.29, "rev-vdW-DF2": 1.18, "optB88-vdW": 1.19, "HSE06-D3(BJ)": 1.55, "spread": "0.37 eV (29%)"}, "top_eV": {"r²SCAN+rVV10": 0.8, "rev-vdW-DF2": 0.85, "optB88-vdW": 0.73, "HSE06-D3(BJ)": 1.06, "spread": "0.33 eV (41%)"}, "reaction_energy_eV": {"r²SCAN+rVV10": 0.48, "rev-vdW-DF2": 0.63, "optB88-vdW": 0.46, "HSE06-D3(BJ)": 0.69, "spread": "0.23 eV (48%)"}, "vibrations": "calculated", "log10_prefactor_per_second_at_250_C": 12.3, "notes_on_the_results": {"doubts": ["By r²SCAN+rVV10 at 250 °C its product mostly falls back, so its rate rests on the assumed further step, and would be higher if that is quicker.", "Its reaction energy is that of a lower form of the product, to which no way was calculated."]}}, "log10_rate_of_the_fastest_reaction_per_site_per_second": {"r²SCAN+rVV10": [-19.0, -17.7, -16.8], "rev-vdW-DF2": [-20.7, -19.1, -18.0], "optB88-vdW": [-18.7, -17.5, -16.6], "HSE06-D3(BJ)": [-21.5, -19.7, -18.5], "spread": [2.8, 2.2, 1.9]}, "other_reactions": [{"equation": "N–H* + RuO₄ → N–RuO₃(OH)*", "doubts": ["Some of these results are doubtful; see the notes after them."], "r²SCAN+rVV10": {"top_eV": 1.74, "reaction_energy_eV": 1.17}, "notes_on_the_results": {"doubts": ["At 250 °C its product mostly falls back.", "Another proposed path, which might be lower, came to nothing in DFT."]}}]}}, "co_reactant_on_the_clean_surface": {"Ru(0001)": {"cell": "1.01 nm², 64 atoms before the gas, 3×3 k-points and 510 eV", "doubts": ["Some of these results are doubtful; see the notes after them."], "whole_molecule": {"held_by": "2 bonds between its H and the face's Ru", "shortest_distances_Å": {"its H to the face's Ru": 1.7}, "its_most_stretched_bond": "H–H, by 28%", "bader_charge_of_the_bound_molecule_e": -0.07, "binding_energy_eV": {"r²SCAN+rVV10": -0.68, "rev-vdW-DF2": -0.51, "optB88-vdW": -0.43, "spread": "0.25 eV (37%)"}, "vibrations": "calculated", "desorption": {"log10_prefactor_per_second_at_250_C": 14.7, "log10_rate_constant_per_second": {"r²SCAN+rVV10": [7.1, 8.5, 9.5], "rev-vdW-DF2": [9.1, 10.2, 10.9], "optB88-vdW": [10.1, 11.0, 11.6], "spread": [3.0, 2.5, 2.1]}}}, "fastest_reaction_by_r²SCAN+rVV10_at_250_C": {"equation": "H₂ → H* + H*", "doubts": ["Some of these results are doubtful; see the notes after them."], "sort": "scission of its H–H bond", "lengths_at_its_top_Å": {"H–H, parting": 1.17}, "bader_charge_of_the_gas's_atoms_at_its_end_e": -0.56, "barrier_eV": {"r²SCAN+rVV10": 0.02, "rev-vdW-DF2": 0.03, "optB88-vdW": 0.04, "spread": "0.02 eV"}, "top_eV": {"r²SCAN+rVV10": -0.66, "rev-vdW-DF2": -0.48, "optB88-vdW": -0.38, "spread": "0.28 eV (42%)"}, "reaction_energy_eV": {"r²SCAN+rVV10": -1.38, "rev-vdW-DF2": -1.17, "optB88-vdW": -1.04, "spread": "0.34 eV (25%)"}, "vibrations": "calculated", "notes_on_the_results": {"doubts": ["By r²SCAN+rVV10 at 250 °C its H could return within a second, so its rate holds only if that H is carried off."]}}, "log10_rate_of_the_fastest_reaction_per_site_per_second": {"r²SCAN+rVV10": [6.3, 6.2, 6.2], "rev-vdW-DF2": [6.3, 6.2, 6.2], "optB88-vdW": [6.3, 6.2, 6.2], "spread": [0.0, 0.0, 0.0]}, "notes_on_the_results": {"doubts": ["The bound molecule has a bond far longer than in the gas (H–H, by 28%), so it's only loosely called whole."]}}}, "comparison": {"about": "These are calculated steps on ideal slabs, and no forecast of whether or where a film grows, even where the methods agree. A rule that we built on such steps called 22 of 50 published cases of selective deposition rightly (44%), where always saying “no selectivity” gets 25. What follows comes from the same states as the rates above. The precursor's uptake is how often an empty site gains it for at least a second. Where the bound molecule stays that long, every collision is assumed to count, less any that a calculated saddle before that state turns back. Otherwise it's the collisions times the chance of its likeliest reaction that leaves its central atom there. It has a range where a product can fall back or carry that atom off, or where the whole molecule, if it ignored its neighbours, would fill most sites but leaves within a second, as the further step that uses that state up takes a second or no time. Where r²SCAN+rVV10 has a by-product leave within that second, its calculated exit is the further step, and gives no range.", "log10_of_the_precursor's_uptake_on_Ru(0001)_over_that_on_hydroxylated Si₃N₄": {"r²SCAN+rVV10": ["12.8 to 23.3", "11.0 to 22.0", "9.7 to 21.0"], "rev-vdW-DF2": ["13.4 to 25.0", "11.5 to 23.4", "10.1 to 22.2"], "optB88-vdW": ["11.9 to 23.0", "10.3 to 21.8", "9.1 to 20.9"], "spread": [2.0, 1.6, 1.3]}, "at_250_C": "By r²SCAN+rVV10, on Ru(0001) the precursor binds by 4.8 eV and stays, and is assumed to be taken up at every collision, which is an upper limit, as any barrier on its way in is left out. On hydroxylated Si₃N₄ the precursor is taken up by reacting (O–H* + RuO₄ → O–RuO₃(OH)*), at under 10^-10 s⁻¹, or at about 10^-7 s⁻¹ if that product, which can fall back, is used up at once. Its calculated uptake is at least tenfold faster on Ru(0001) by all 3 methods."}}